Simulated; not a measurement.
{"formula": "Cs4TeS", "space_group": "P4/mmm", "property": "band gap", "method": {"name": "HSE06, without phonons or spin–orbit coupling, but for the values that name the coupling", "program": "dft", "known_error": "In our tests on 150 semiconductors to which it gave 1 to 4 eV, HSE06 missed the measured gap by 0.3 eV on average, and was up to about 1 eV too narrow in ionic ones."}, "notes": ["The change that spin–orbit coupling makes to the gap is from HSE06 made self-consistent with it.", "In our tests on 16 gaps under 4 eV, HSE06 with the coupling was 0.2 eV narrower than measured on average, and it can be 1 eV narrower in an ionic crystal."], "values": {"band_gap_eV": 2.67, "gap_type": "direct", "valence_top_at": "Γ", "conduction_bottom_at": "Γ", "least_direct_gap_eV": 2.67, "band_gap_with_spin_orbit_eV": 2.54, "least_direct_gap_with_spin_orbit_eV": 2.54}, "structure": {"cell": {"a": 5.93, "c": 8.61}, "sites": [["Cs", "4i", 0, 0.5, 0.2705], ["Te", "1a", 0, 0, 0], ["S", "1d", 0.5, 0.5, 0.5]], "relaxed_in": "r²SCAN+rVV10", "starting_structure": "a calculated one from the Open Quantum Materials Database"}, "ground_state": {"method": "r²SCAN+rVV10", "program": "dft", "energy_above_hull_meV_per_atom": 34, "band_gap_eV": 2.02, "band_gap_with_spin_orbit_eV": 1.95, "magnetic_order": "none"}, "run_times": {"this_property": ["HSE06 single point, 2 runs (6 atoms): 4 s (18 k-points) and 6 s (32 k-points) on 16 vCPUs.", "HSE06+SOC single point (6 atoms, 18 k-points): 13 s on 16 vCPUs (AMD EPYC).", "Together these used 6.1 vCPU-minutes."]}}